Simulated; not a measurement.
{"material": "amorphous Hf₃₁Zr₂₉La₂₁Nb₁₉ oxide", "nominal_atomic_percent": {"Hf": 10.37, "La": 7.02, "Nb": 6.35, "O": 66.56, "Zr": 9.7}, "how_its_cells_were_made": "The learned potential PET-MAD-S 1.6 cooled 6 melts of about 101 atoms (starting temperature 4200 to 4500 K) at 93 to 99 K/ps, with its pressure corrected to DFT's, to 45% of their starting temperature, and then to 300 K in a few ps. VASP, in r²SCAN+rVV10 without spin, then relaxed each glass's atoms and volume at 0 K. Springs kept the hot anions from pairing. So fast a quench leaves more disorder than a real glass has, and the composition may really crystallise or unmix.", "cell": "Number 6 of 6. One cell's values scatter about the glass's.", "atoms_in_the_cell": {"Hf": 11, "La": 6, "Nb": 6, "O": 66, "Zr": 10}, "structure": {"method": "A learned potential's quench, last relaxed in r²SCAN+rVV10 by our DFT code.", "cubic_cell_side_angstrom": 11.002, "positions_angstrom": {"Hf": [[10.62, 3.3, 5.52], [1.09, 9.59, 2.78], [9.1, 2.57, 9.56], [5.7, 0.62, 6.68], [3.77, 7.13, 1.79], [6.8, 7.92, 3.75], [1.04, 1.43, 8.52], [8.56, 5.13, 4.02], [0.91, 5.45, 2.5], [3.44, 3.3, 7.0], [9.45, 7.33, 1.92]], "La": [[2.34, 4.0, 10.67], [5.26, 1.79, 10.1], [2.21, 6.05, 5.45], [10.16, 1.81, 2.29], [6.25, 5.56, 10.4], [7.32, 4.14, 7.06]], "Nb": [[9.28, 7.78, 9.71], [5.99, 0.61, 2.88], [2.32, 0.38, 0.47], [5.66, 4.28, 2.95], [3.76, 9.3, 4.66], [8.48, 10.64, 8.59]], "O": [[10.45, 10.56, 3.6], [5.36, 2.49, 7.3], [1.42, 4.35, 6.9], [0.91, 1.04, 10.54], [6.32, 5.9, 8.15], [0.14, 6.96, 6.75], [5.67, 9.83, 3.65], [5.01, 8.48, 7.4], [8.02, 0.66, 2.83], [9.11, 7.17, 4.03], [9.49, 3.41, 7.55], [10.0, 0.69, 8.63], [0.23, 3.3, 9.3], [6.57, 1.0, 4.83], [9.37, 5.21, 5.89], [4.14, 5.16, 6.56], [4.85, 5.4, 1.51], [1.41, 10.74, 7.4], [3.58, 7.87, 10.94], [8.6, 8.65, 7.96], [0.7, 2.01, 6.69], [7.64, 1.02, 9.54], [10.47, 9.45, 6.07], [7.66, 0.06, 6.93], [8.48, 9.6, 10.3], [9.25, 6.17, 8.77], [7.88, 9.08, 5.12], [6.14, 2.73, 2.08], [1.23, 5.92, 9.34], [1.47, 3.59, 1.98], [4.53, 4.04, 9.96], [1.64, 0.62, 2.27], [3.35, 1.98, 0.68], [2.85, 2.27, 8.66], [2.63, 8.31, 5.91], [1.99, 10.3, 4.52], [3.12, 8.89, 2.84], [1.98, 6.14, 0.83], [4.21, 1.05, 3.13], [3.99, 3.91, 3.58], [4.24, 10.67, 5.8], [8.07, 8.8, 2.3], [6.05, 10.94, 1.04], [9.82, 5.4, 2.24], [6.75, 4.17, 4.57], [1.45, 9.52, 0.75], [2.61, 6.26, 3.25], [0.76, 2.04, 4.21], [3.11, 2.36, 5.4], [5.64, 7.97, 1.89], [9.34, 3.3, 3.93], [2.53, 8.4, 8.72], [4.86, 7.59, 4.64], [7.21, 6.7, 5.65], [5.39, 10.89, 8.52], [0.31, 7.73, 2.69], [7.06, 5.98, 2.85], [10.56, 7.48, 0.2], [0.61, 4.77, 4.36], [9.65, 1.28, 5.54], [9.44, 2.7, 0.41], [11.0, 8.59, 9.11], [7.44, 3.68, 9.47], [6.0, 8.27, 10.06], [8.12, 7.17, 0.2], [3.63, 10.7, 10.33]], "Zr": [[0.49, 0.3, 5.52], [8.44, 10.97, 4.7], [6.84, 9.09, 0.67], [1.55, 7.69, 10.44], [4.42, 9.13, 9.21], [9.19, 7.66, 6.04], [10.94, 5.07, 8.1], [1.08, 8.74, 7.35], [5.43, 6.81, 6.63], [2.62, 2.32, 3.38]]}}, "density": {"method": "The volume that VASP's r²SCAN+rVV10 gave after the learned potential's quench.", "known_error": "It was 4% from the measured density (root mean square) in 45 oxide glasses and dense films.", "g_per_cm3": 6.64}, "thermal_conductivity": {"method": "Calculated by the harmonic theory of Allen and Feldman, in r²SCAN+rVV10 without spin, by our plane-wave PAW DFT code. That relaxed the cell's atoms again at its volume, to 0.003 eV/Å, and found its force constants by perturbation theory, at 500 eV and Γ. They were interpolated to 4×4×4 wavevectors, with the long-ranged forces of the Born charges. A mode's diffusivity sums its couplings to the others by the heat flux, and we gave that sum's delta function a Gaussian's standard deviation of 1.1 meV, which is four spacings of the lower half of the modes. The modes have Bose–Einstein statistics, and the structure is frozen at every temperature. Anharmonicity, the long free paths of sound waves, any electrons' heat and a film's interfaces are left out.", "known_error": "It usually reads low, and it failed its check on films. For about 55 bulk oxide glasses at room temperature, it gave a median 0.8 of the measured value, and 0.65 to 1.1 for eight in ten. About a quarter of those were measured as diffusivities, which we multiplied by our own heat capacities. For 19 oxide and nitride films the median was 0.8 too, but that range was 0.5 to 1.6, and it predicted the changes between one laboratory's films no better than assuming none. In–Zn and In–Ga–Zn oxides read 0.45 to 0.75, and no oxide of Hf or Zr could be checked. Other temperatures are nearly unchecked, and the cold values can be much lower still, as Si₃N₄'s was at 100 K.", "at_300_k_w_per_m_k": 0.821, "along_x_y_and_z_at_300_k_w_per_m_k": [0.8, 0.822, 0.842], "by_temperature_w_per_m_k": {"100 K": 0.418, "150 K": 0.573, "200 K": 0.686, "250 K": 0.765, "300 K": 0.821, "400 K": 0.891, "500 K": 0.93, "600 K": 0.953}}, "dielectric_response": {"method": "Perturbation theory in r²SCAN+rVV10 by our DFT code, on a shifted 2×2×2 mesh, with the ions' part from the harmonic modes at Γ. One soft mode can dominate that part in a cell.", "known_error": "These weren't themselves checked against measurements. In 356 oxide cells both constants were a median 2% above those of a method in VASP, whose static constant erred by about 25% against measured oxides. That one was 1.6 to 1.8 times too high for five of nine films with much La or Zr, and only 0.4 to 0.6 of the four highest measured constants, those of Nb₂O₅, SrTa₂O₆, LaLuO₃ and a bismuth borate.", "electronic_dielectric_constant": 4.49, "static_dielectric_constant": 24.0, "mean_born_charges_e": {"Hf": 4.99, "La": 4.31, "Nb": 5.73, "O": -2.54, "Zr": 5.25}}, "run_times": ["r²SCAN+rVV10 relaxation, perturbation theory with a field and Allen–Feldman sums in our DFT code (99 atoms): 731 s on 16 vCPUs (AMD EPYC)."]}